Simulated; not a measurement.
{"formula": "LaCoIn", "space_group": "C2/m", "property": "plasma frequency and Fermi velocity", "method": {"name": "r²SCAN", "program": "The DFT code and BoltzTraP2 26.3.1", "known_error": "In our tests on 28 metals, its plasma frequencies missed the measured ones by 13% in the median and were mostly too high, most of all in the magnets Fe and FeSn, at 1.7 and 2.6 times the measured."}, "notes": ["BoltzTraP2 interpolated the bands from 1662 irreducible k-points. The sums over the Fermi surface are at 300 K, without spin–orbit coupling. The plasma frequency is Drude's, unscreened. All electrons are taken to have one mean free path λ, which isn't calculated. Correlations that make electrons heavier are left out.", "These are the figures of the magnetic order that is given, and can change much with that order.", "The remaining notes are on the crystal's structure and ground state.", "r²SCAN puts the magnetic metals Cr, Fe and Co too low in energy beside many of their compounds, so one that has been made can seem unstable, most of all where that element is among its competing phases.", "r²SCAN can give a metal moments that are too large, or that the real one lacks, and can choose the wrong order."], "values": {"plasma_frequency_eV": 1.94, "rms_fermi_velocity_1e5_m_per_s": 2.54, "resistivity_times_mean_free_path_1e-16_ohm_m2": 35.5, "lowest_plasma_frequency_eV": 1.38, "highest_plasma_frequency_eV": 2.27, "resistivity_times_mean_free_path_along_best_axis_1e-16_ohm_m2": 26.4, "resistivity_times_mean_free_path_along_worst_axis_1e-16_ohm_m2": 63.4}, "structure": {"cell": {"a": 11.979, "b": 4.566, "c": 5.059, "beta": 101.81}, "sites": [["La", "4i", 0.1324, 0, 0.3103], ["Co", "4i", 0.2037, 0, 0.9071], ["In", "4i", 0.4159, 0, 0.2056]], "relaxed_in": "r²SCAN", "starting_structure": "a calculated one from the Alexandria database"}, "ground_state": {"method": "r²SCAN", "program": "dft", "energy_above_hull_meV_per_atom": 111, "magnetic_order": "antiferromagnetic"}, "notes_on_the_results": {"notes": ["The plasma frequency is 2.27 eV along b, 2.06 at 17° from the normal to the ab plane and 1.38 at 17° from a, with a root mean square of 1.94. On their own k-mesh, these sums have 0.51 states per eV and atom at the Fermi level.", "The resistivity times λ is 26.4 × 10⁻¹⁶ Ω m² along b, 32.3 at 20° from the normal to the ab plane and 63.4 at 20° from a, with a harmonic mean of 35.5."]}, "run_times": {"this_property": ["r²SCAN single point with band energies, 9 runs (12 atoms, 384 k-points, spin-polarised): from 40 s (bands at 85 k-points) to 97 s (bands at 573 k-points) on 16 vCPUs (AMD EPYC), summing to 10 min.", "BoltzTraP2, band interpolation and Boltzmann transport, 4 runs (12 atoms, 12 bands): from 4 s (85 irreducible k-points) to 11 s (1,662 irreducible k-points) on 4 vCPUs (AMD EPYC), summing to 25 s.", "Together these used 2.7 vCPU-hours."]}}